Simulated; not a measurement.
{"formula": "FrK4H5", "space_group": "C2/m", "property": "relaxed structure and formation energy", "method": {"name": "r²SCAN+rVV10", "program": "dft", "known_error": "On compounds with a large volume per atom in our tests, it missed measured formation enthalpies by 0.06 eV per atom and volumes by 1.7% on average."}, "notes": ["A learned potential took the relaxation's first steps, and DFT finished it. No distortion of lower symmetry was looked for, except any that an order of spins or orbitals brings, so the crystal may be unstable against one.", "The values with spin–orbit coupling rest on a further run, with no atom moved. All the others leave it out.", "The hull is built from a list of measured and predicted phases of these elements, in the same method. Most of those were relaxed by a learned potential and then loosely by DFT, which in a few left the potential's cell as it was.", "The formation energy leaves out zero-point energy, which matters with so much hydrogen.", "A label such as K1 counts that element's sites, in the structure's order.", "The formation energy is relative to bcc Fr (a calculated form, as the solid has never been made), bcc K and H₂ molecules.", "Our list of phases has no other structure of this formula, so none was compared.", "Nearly all the compounds of Fr from which the hull is built are copies of like elements' compounds, so a missing competing phase is likelier than usual.", "Francium has no stable isotope, so this crystal is radioactive.", "The gap in r²SCAN+rVV10 is typically 20 to 30% too narrow, by our tests."], "values": {"formation_energy_eV_per_atom": -0.272, "energy_above_hull_meV_per_atom": 20, "band_gap_eV": 3.06, "gap_is_direct": false, "least_direct_gap_eV": 3.17, "density_g_per_cm3": 2.62, "volume_Å3_per_atom": 24.36, "magnetic_order": "none", "formation_energy_with_spin_orbit_eV_per_atom": -0.274, "band_gap_with_spin_orbit_eV": 3.05, "least_direct_gap_with_spin_orbit_eV": 3.15, "dimensions_of_bonding": 3, "is_polar": false, "nearest_neighbours_Å": {"K–H": 2.73, "Fr–H": 3.07}, "neighbours": {"Fr": "6 H (2 at 3.07 and 4 at 3.11 Å) [FrH₆ octahedron, angles 82 to 98°]", "K1": "6 H at 2.73 to 3.02 Å [KH₆ octahedron, uneven bonds, angles 85 to 97°]", "K2": "6 H at 2.73 to 2.93 Å [KH₆ octahedron, angles 86 to 95°]", "H1": "6 K (4 at 2.85 and 2 at 2.86 Å)", "H2": "5 K (1 at 2.73, 2 at 2.89 and 2 at 2.90 Å) and 1 Fr at 3.07 Å", "H3": "4 K (2 at 2.73, 1 at 2.93 and 1 at 3.02 Å) and 2 Fr at 3.11 Å"}, "shortest_distances_of_other_pairs_Å": {"K–K": 3.97}, "lowest_mixture_of_other_formulas": [{"formula": "KH", "space_group": "Fm-3m", "share_of_atoms": 0.8, "formation_energy_eV_per_atom": -0.309, "structure_is_from": "the Materials Project"}, {"formula": "FrH", "space_group": "Fm-3m", "share_of_atoms": 0.2, "formation_energy_eV_per_atom": -0.226, "structure_is_by_analogy": true}], "energy_above_that_mixture_meV_per_atom": 20}, "structure": {"cell": {"a": 13.542, "b": 4.083, "c": 10.101, "beta": 119.25}, "sites": [["Fr", "2a", 0, 0, 0], ["K", "4i", 0.199, 0, 0.7916], ["K", "4i", 0.4003, 0, 0.5931], ["H", "2c", 0, 0, 0.5], ["H", "4i", 0.2078, 0, 0.3184], ["H", "4i", 0.3877, 0, 0.1175]], "relaxed_in": "r²SCAN+rVV10", "before_relaxation": {"source": "a guess, made by putting other elements into another crystal's structure, with its cell estimated from like compounds, by learned potentials and a fit to DFT's volumes", "space_group": "C2/m", "cell": {"a": 13.739, "b": 4.129, "c": 10.211, "beta": 119.29}, "sites": [["Fr", "2a", 0, 0, 0], ["K", "4i", 0.1995, 0, 0.7914], ["K", "4i", 0.4004, 0, 0.5919], ["H", "2c", 0, 0, 0.5], ["H", "4i", 0.2061, 0, 0.3161], ["H", "4i", 0.3882, 0, 0.1149]]}}, "notes_on_the_results": {"notes": ["The relaxed crystal is itself among the listed phases, one built by analogy with a form of CsK₄H₅.", "No moments survive from a start with parallel spins.", "The band gap is indirect, from the zone-boundary point k = (0, 0, 0.5) to the zone-boundary point k = (0.5, 0.5, −0.5). The least direct gap lies at the zone-boundary point k = (0, 0, 0.5). Here k is in the reciprocal axes of the conventional cell."]}, "run_times": {"relaxation_and_ground_state": ["The learned potential PET-MAD, first guess at the structure, which DFT may not use (10 atoms): 19 s on 4 vCPUs (AMD EPYC).", "r²SCAN+rVV10 single point, 2 runs (10 atoms): 12 s (30 k-points) and 48 s (36 k-points, spin-polarised) on 4 vCPUs (Intel Xeon).", "r²SCAN+rVV10 relaxation, 2 runs (10 atoms): 20 s (144 k-points, 2 steps) and 55 s (36 k-points, 9 steps) on 16 vCPUs (Intel Xeon).", "r²SCAN+rVV10 single point with band energies (10 atoms, 48 k-points, bands at 84 k-points): 13 s on 16 vCPUs (Intel Xeon).", "r²SCAN+rVV10 single point with band energies, 2 runs (10 atoms, 48 k-points): 23 s (bands at 17 k-points) and 26 s (bands at 36 k-points) on 4 vCPUs (Intel Xeon).", "r²SCAN+rVV10+SOC single point with band energies (10 atoms, 30 k-points, bands at 7 k-points): 25 s on 16 vCPUs (Intel Xeon).", "Together these used 39 vCPU-minutes."]}}